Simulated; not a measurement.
{"step": "CH2C(O)CHC(CH)O* + O* → CH2C(O)CHC(C)O* + OH*", "face": "Ru(10-11)", "about": "Part of a network of reactions for the thermal atomic layer deposition of Ru on itself. The slab was cut from the crystal at rev-vdW-DF2's lattice (a = 2.711, c = 4.276 Å), and is 6.5 Å thick, with its lowest 50% of atoms held. In rev-vdW-DF2 its surface energy is 10% above that of the lowest face that was tried, (0001). In rev-vdW-DF2's tests of this slab with Cl, CO and an adatom, a finer k-mesh than the energies' moved an energy of adsorption by up to 0.02 eV (1.0%), a wider cell (where the site was the same) by 0.008 eV (0.4%), and more held layers by 0.09 eV (4.8%), where the percentages are of those energies' mean size.", "method": "Plane-wave PAW DFT in our DFT code. rev-vdW-DF2 made the structures and vibrations, from starts that learned potentials proposed, and r²SCAN+rVV10, optB88-vdW and RPBE are single points on those structures. optB88-vdW is close kin to rev-vdW-DF2, so their agreement shows little, and RPBE has no dispersion, so it binds large fragments too weakly. A star marks what is adsorbed. Each fragment is alone in its cell on a clean face, where a film that grows is crowded and rough. Energies are electronic, with no zero-point energy unless they say so. The slab is Ru56, with its lowest 28 atoms held, in a cell of 0.93 nm² by 22.5 Å, with a dipole correction. Its k-mesh is 2×2 shifted for structures and 3×3 for energies, which are extrapolated from a Gaussian smearing of 0.2 eV. Each energy had a search for lower electronic states. rev-vdW-DF2's also tested for a magnet, and the other methods have spin only where it found one. Wavenumbers are with the slab held still, so by the reduced mass the stretch of a bond to one of its atoms is too low, by up to about half where that atom is much the lighter. Reactants and products are each at their lowest found, and apart, from runs that aren't among those timed here. Atoms count as bonded within 1.22 times the sum of their covalent radii plus 0.1 Å, and hollows of different stacking aren't told apart.", "search": "The learned potential PET-MAD began 18 scans and 40 guesses with the bonds half made, and refined the lowest, which it also tried at 24 other places. Another learned potential climbed from 32 copies of the lowest tops. DFT tried 2 of the lowest paths, and a lower one may exist. Moves between sites and conformers are taken to be faster than the step. One calculator jumped between all these structures, which is the likely cause of any warning on its trajectory's energy.", "known_errors": ["Against 15 barriers of small molecules on Ru, Rh, Ir and NiAl, derived from measurements (three are those of functionals that match molecular beams, one of them RPBE), the mean absolute error was 0.41 eV (46% of the mean size) in rev-vdW-DF2, 0.50 (55%) in r²SCAN+rVV10, 0.35 (39%) in optB88-vdW and 0.16 (18%) in RPBE. On average rev-vdW-DF2 put the 7 from the gas 0.56 eV (77%) too low, the 5 splittings on the surface 0.29 eV (31%) too low and the 3 recombinations 0.28 eV (22%) too high. In rev-vdW-DF2, 29 differences between them of over 0.2 eV (0.87 on average) were 58% off, and 86% had the right sign. So rev-vdW-DF2 missed our pass mark (0.2 eV and 25%, with differences under 50% off and 85% right in sign). RPBE met it. Trends between faces are barely tested. No measured case had a halogen, a precursor or a large ligand, or was on Mo or a silicide.", "A random 162 steps were searched again on PET-MAD alone, about three times as hard and from another seed. In rev-vdW-DF2 its top was over 0.1 eV lower (about 14% of a typical barrier) in 24, and that much higher in 11. Only 10 of the lower ones were converged saddles that lead to the products, and those were at most 0.5 eV lower.", "As a test of the program alone, VASP made r²SCAN+rVV10 single points on the same structures for 1099 steps of smaller fragments without spin. Its barriers differed from our DFT code's by a mean 0.004 eV (0.6% of their mean size), and by at most 0.03."], "outcome": "The top is a saddle that was converged on DFT's forces, with a negative curvature along its mode. DFT relaxations from its two sides gave the structures before and after it. Those could stop at 0.05 eV/Å, so either may be a shelf and no true minimum.", "top_above_the_reactants_eV": {"rev-vdW-DF2": 1.53, "r²SCAN+rVV10": 1.66, "optB88-vdW": 1.48, "RPBE": 1.38, "range": "0.28 eV, 19% of their mean size (0.18 eV without RPBE)"}, "reaction_energy_eV": {"rev-vdW-DF2": 0.18, "r²SCAN+rVV10": 0.08, "optB88-vdW": 0.24, "RPBE": 0.23, "range": "0.16 eV, 88% of their mean size (0.16 eV without RPBE)", "signs": "agree"}, "rates": {"about": "By transition-state theory, at kT/h over the highest in free energy of the top and the two sides, with no tunnelling, diffusion or count of equivalent paths. Where two fragments meet, a constant is per site, and is to be multiplied by both coverages. The adsorbate's atoms vibrate harmonically on a rigid slab, with imaginary modes and those under 50 cm⁻¹ raised to that, which understates the entropy of what is loosely bound.", "°C": [200, 300, 400], "forward": {"rev-vdW-DF2_zero_point_change_to_the_top_eV": -0.12, "rev-vdW-DF2_prefactor_over_the_top_at_300_°C_per_s": "8.4e+12", "log10_rate_constant_per_s": {"rev-vdW-DF2": [-2.2, 0.5, 2.4], "r²SCAN+rVV10": [-3.5, -0.6, 1.4], "optB88-vdW": [-1.6, 0.9, 2.8], "RPBE": [-0.6, 1.8, 3.5], "range": [2.9, 2.4, 2.1], "range_without_RPBE": [1.9, 1.5, 1.4]}}, "backward": {"rev-vdW-DF2_zero_point_change_to_the_top_eV": -0.12, "rev-vdW-DF2_prefactor_over_the_top_at_300_°C_per_s": "3.6e+12", "log10_rate_constant_per_s": {"rev-vdW-DF2": [-0.6, 1.7, 3.3], "r²SCAN+rVV10": [-3.0, -0.3, 1.6], "optB88-vdW": [0.6, 2.7, 4.2], "RPBE": [1.6, 3.5, 4.9], "range": [4.6, 3.8, 3.3], "range_without_RPBE": [3.6, 3.0, 2.6]}}}, "in_rev-vdW-DF2": {"apart": {"CH2C(O)CHC(CH)O*": "C to 2 Ru (×2); O to 1 Ru; C to 1 Ru (×3); O to 2 Ru", "O*": "O to 3 Ru", "CH2C(O)CHC(C)O*": "C to 4 Ru; C to 1 Ru (×4); O to 2 Ru (×2)", "OH*": "O to 3 Ru"}, "along_the_path": {"before": {"eV_against_the_top_on_the_structures_mesh": -0.8, "parting_C1–H2_Å": 1.1, "forming_H2–O12_Å": 2.29, "bonded": "C to 2 Ru; C to 1 Ru (×4); O to 2 Ru (×2); O to 1 Ru"}, "top": {"eV_against_the_top_on_the_structures_mesh": 0.0, "parting_C1–H2_Å": 1.4, "forming_H2–O12_Å": 1.2, "bonded": "C to 2 Ru; C to 1 Ru (×4); O to 2 Ru (×2); O to 1 Ru"}, "after": {"eV_against_the_top_on_the_structures_mesh": -0.21, "parting_C1–H2_Å": 2.06, "forming_H2–O12_Å": 0.99, "bonded": "C to 2 Ru (×2); O to 2 Ru (×2); C to 1 Ru (×3); O to 1 Ru"}}, "at_the_top": {"bonds_to_the_slab_Å": {"C1–Ru(s)": [2.03, 2.04], "C3–Ru(s)": [2.36], "O4–Ru(s)": [2.1, 2.2], "C5–Ru(s)": [2.29], "C7–Ru(s)": [2.19], "C8–Ru(s)": [2.24], "O11–Ru(s)": [2.02], "O12–Ru(s)": [2.0, 2.0]}, "own_bonds_Å": {"C1–H2": 1.4, "C1–C3": 1.42, "C3–O4": 1.39, "C3–C5": 1.47, "C5–C7": 1.45, "C7–C8": 1.45, "C7–O11": 1.33, "H2–O12": 1.2}, "bader_charge_e": -2.0, "bader_charges_e": {"C1": -0.47, "C3": 0.43, "O4": -0.98, "C5": -0.1, "C7": 0.6, "C8": -0.18, "O11": -1.02, "O12": -0.9}, "work_function_eV": {"clean": 5.2, "with_it": 5.09}, "d_band_centre_of_the_bonded_atoms_when_clean_eV": -1.38, "largest_move_of_a_slab_atom_Å": 0.21, "wavenumbers_cm-1": "1353i 134 159 187 265 311 322 328 348 387 394 421 443 506 531 561 609 624 658 708 797 857 890 910 965 1029 1081 1174 1238 1303 1321 1371 1396 2992 3051 3093", "structure_Å": "C1 0.00 0.00 1.39; H2 0.05 -1.37 1.68; C3 0.75 1.17 1.68; O4 0.13 2.40 1.52; C5 2.15 1.35 2.10; H6 2.34 2.30 2.60; C7 3.24 0.39 2.12; C8 4.54 1.02 2.08; H9 4.67 1.97 2.60; H10 5.41 0.34 2.14; O11 3.09 -0.93 2.01; O12 -0.02 -2.54 1.41; Ru(s) 1.10 -0.01 -0.34; Ru(s) -1.57 -0.03 0.10; Ru(s) 1.11 2.74 -0.31; Ru(s) -1.52 2.70 0.10; Ru(s) 3.41 1.40 0.19; Ru(s) 3.39 -1.40 0.07; Ru(s) 1.11 -2.76 -0.23; Ru(s) -1.53 -2.76 0.11"}}, "run_times": ["a search for a fragment's poses with the learned potential PET-MAD (67 atoms): 407 s on 16 vCPUs (AMD EPYC).", "a search for a step's saddles with the learned potential PET-MAD (68 atoms): 278 s on 16 vCPUs (AMD EPYC).", "rev-vdW-DF2 search for a saddle and its ends in our DFT code, with the learned potential PET-MAD choosing the steps (68 atoms): 676 s on 16 vCPUs (AMD EPYC).", "rev-vdW-DF2 relaxation of a slab in our DFT code (56 atoms): 27 s on 16 vCPUs (AMD EPYC).", "rev-vdW-DF2 single point on a slab in our DFT code, with a search for lower electronic states, 3 runs (56 to 68 atoms): 19 to 705 s each on 16 vCPUs (AMD EPYC, Intel Xeon).", "r²SCAN+rVV10 single point on a slab in our DFT code, with a search for lower electronic states, 2 runs (56 to 68 atoms): 134 to 177 s each on 16 vCPUs (AMD EPYC, Intel Xeon).", "optB88-vdW single point on a slab in our DFT code, with a search for lower electronic states, 2 runs (56 to 68 atoms): 44 to 45 s each on 16 vCPUs (AMD EPYC).", "RPBE single point on a slab in our DFT code, with a search for lower electronic states, 2 runs (56 to 68 atoms): 30 to 65 s each on 16 vCPUs (AMD EPYC, Intel Xeon).", "searches for saddles and their ends with a learned potential, and not DFT (68 atoms): 13 s on one shared H100.", "rev-vdW-DF2 force constants of an adsorbate by finite differences in our DFT code, 2 runs (68 atoms): 523 to 2,188 s each on 16 vCPUs (Intel Xeon)."]}